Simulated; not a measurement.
{"series": "Au on Ta's site in different crystals", "what_changes": "the host, in order of its band gap", "about": "These values are gathered from the members' own records, and the series may have further members that aren't given here. A pair of members is compared in the methods that have both. The methods disagree on it if two put it in opposite orders, each by more than any stated margin, and it's otherwise too close to tell if one is within that margin. Signs are counted likewise. A percentage is null where the mean size is within the margin. Agreement between methods doesn't show that they're right.", "quantities": [{"quantity": "the donor level, at which it stops being positive, in eV below the conduction-band bottom", "methods_and_checks": ["Each member is one guest atom in a supercell at one k-point, corrected for the cell's size, and usually by a larger cell in r²SCAN, which in narrow gaps has four. With VASP its structures were searched for in PBEsol and relaxed in r²SCAN, with rVV10 where that is named. The hybrids HSE06 and DD-RSH-CAM, in our DFT code, start mainly from those and from each other's, and r²SCAN's levels are set against HSE06's band edges, so the three aren't independent. Spin–orbit coupling is left out. Where an element has several sites, members may be on different ones. A value that isn't settled is left out, and the members' own records have further doubts. On 104 measured levels r²SCAN was 14% of the gap off on average, which passed our mark. It missed on 3d metals on a site and in Ge. On 105 measured levels HSE06 was 13% of the gap off on average, which passed our mark. It missed on 3d metals on a site, on interstitials and in Ge. On 98 measured levels DD-RSH-CAM was 16% of the gap off on average, which passed our mark. It missed on 3d metals on a site, on interstitials, in Ge, on single acceptors, on interstitial hydrogen and on 3d metals. The tests of the method as it's run here weren't blind: the calculation, and our rules for which values count, were refined after results on those cases had been seen, though nothing was fitted to them. In earlier blind tests against measurement, all three passed our mark on hydrogen and missed it on single donors, and r²SCAN passed it on 3d metals and missed it on single acceptors. A level in the gap is never negative, so the tally of signs says nothing here."], "members": [{"member": "Ta3N5 (Cmcm)", "note": "None is counted, though there may be one, in each method."}, {"member": "Ta2O5 (C2/c)", "note": "It was also given starting structures that our other runs suggested, which other members may have lacked.", "r²SCAN": 3.76, "HSE06": 3.79, "DD-RSH-CAM": 3.78}, {"member": "LiTaO3 (R3c)", "r²SCAN": 4.47, "HSE06": 4.52, "DD-RSH-CAM": 4.6}], "agreement": {"margin": 0.05, "all methods": {"on_each_member's_sign": {"agree": 2, "disagree": 0}, "on_each_pair's_order": {"agree": 1, "disagree": 0}}, "HSE06 against r²SCAN": {"on_each_member's_sign": {"agree": 2, "disagree": 0}, "on_each_pair's_order": {"agree": 1, "disagree": 0}, "mean_difference": 0.04, "mean_absolute_difference_as_percent_of_the_mean_size": 1.0, "mean_absolute_difference_in_changes_between_members_as_percent_of_their_mean_size": 2.8}, "DD-RSH-CAM against r²SCAN": {"on_each_member's_sign": {"agree": 2, "disagree": 0}, "on_each_pair's_order": {"agree": 1, "disagree": 0}, "mean_difference": 0.075, "mean_absolute_difference_as_percent_of_the_mean_size": 1.8, "mean_absolute_difference_in_changes_between_members_as_percent_of_their_mean_size": 15.5}}}, {"quantity": "the acceptor level, at which it turns negative, in eV above the valence-band top", "methods_and_checks": ["Each member is one guest atom in a supercell at one k-point, corrected for the cell's size, and usually by a larger cell in r²SCAN, which in narrow gaps has four. With VASP its structures were searched for in PBEsol and relaxed in r²SCAN, with rVV10 where that is named. The hybrids HSE06 and DD-RSH-CAM, in our DFT code, start mainly from those and from each other's, and r²SCAN's levels are set against HSE06's band edges, so the three aren't independent. Spin–orbit coupling is left out. Where an element has several sites, members may be on different ones. A value that isn't settled is left out, and the members' own records have further doubts. On 104 measured levels r²SCAN was 14% of the gap off on average, which passed our mark. It missed on 3d metals on a site and in Ge. On 105 measured levels HSE06 was 13% of the gap off on average, which passed our mark. It missed on 3d metals on a site, on interstitials and in Ge. On 98 measured levels DD-RSH-CAM was 16% of the gap off on average, which passed our mark. It missed on 3d metals on a site, on interstitials, in Ge, on single acceptors, on interstitial hydrogen and on 3d metals. The tests of the method as it's run here weren't blind: the calculation, and our rules for which values count, were refined after results on those cases had been seen, though nothing was fitted to them. In earlier blind tests against measurement, all three passed our mark on hydrogen and missed it on single donors, and r²SCAN passed it on 3d metals and missed it on single acceptors. A level in the gap is never negative, so the tally of signs says nothing here."], "members": [{"member": "Ta3N5 (Cmcm)", "note": "It is (0/−2) in each method.", "r²SCAN": 1.31, "HSE06": 1.25, "DD-RSH-CAM": 1.21}, {"member": "Ta2O5 (C2/c)", "note": "It was also given starting structures that our other runs suggested, which other members may have lacked.", "r²SCAN": 2.14, "HSE06": 2.05, "DD-RSH-CAM": 2.42}, {"member": "LiTaO3 (R3c)", "r²SCAN": 2.73, "HSE06": 2.65, "DD-RSH-CAM": 3.19}], "agreement": {"margin": 0.05, "all methods": {"on_each_member's_sign": {"agree": 3, "disagree": 0}, "on_each_pair's_order": {"agree": 3, "disagree": 0}}, "HSE06 against r²SCAN": {"on_each_member's_sign": {"agree": 3, "disagree": 0}, "on_each_pair's_order": {"agree": 3, "disagree": 0}, "mean_difference": -0.0767, "mean_absolute_difference_as_percent_of_the_mean_size": 3.7, "mean_absolute_difference_in_changes_between_members_as_percent_of_their_mean_size": 2.1}, "DD-RSH-CAM against r²SCAN": {"on_each_member's_sign": {"agree": 3, "disagree": 0}, "on_each_pair's_order": {"agree": 3, "disagree": 0}, "mean_difference": 0.213, "mean_absolute_difference_as_percent_of_the_mean_size": 13.6, "mean_absolute_difference_in_changes_between_members_as_percent_of_their_mean_size": 39.4}}}, {"quantity": "formation energy from the elements at 0 K, with the Fermi level in mid-gap, in eV", "methods_and_checks": ["The guest comes from its element at 0 K, and any atom that it replaces returns to its own, so no compound limits their chemical potentials. The Fermi level is in the middle of HSE06's gap, and each method has its own lowest charge there. The elements have r²SCAN's structures and magnetic orders in each method, but for weak moments and moves worth under 0.05 eV, and any change that r²SCAN found in a larger supercell is added in each. Unless it's noted otherwise, the r²SCAN and rev-vdW-DF2 values are VASP's, shifted by our DFT code's difference from it on single points in r²SCAN. The HSE06 value comes from the same code and supercells as its levels, with no dispersion forces. The rev-vdW-DF2 value comes from single points in VASP on r²SCAN's structures and spins, at each charge within 0.5 eV of the lowest in r²SCAN. HSE06's and rev-vdW-DF2's formation energies haven't been checked against measurements."], "members": [{"member": "Ta3N5 (Cmcm)", "note": "HSE06's value rests on elemental Ta, and a hybrid is poorly suited to a metal with partly filled d bands.", "r²SCAN": 9.43, "HSE06": 9.88, "rev-vdW-DF2": 8.86}, {"member": "Ta2O5 (C2/c)", "note": "It was also given starting structures that our other runs suggested, which other members may have lacked.", "r²SCAN": 12.22, "rev-vdW-DF2": 11.68}, {"member": "LiTaO3 (R3c)", "note": "The charge in mid-gap is 0 in r²SCAN, −2 in HSE06, 0 in rev-vdW-DF2. HSE06's value rests on elemental Ta, and a hybrid is poorly suited to a metal with partly filled d bands.", "r²SCAN": 12.3, "HSE06": 12.71, "rev-vdW-DF2": 11.62}], "agreement": {"margin": 0.1, "all methods": {"on_each_member's_sign": {"agree": 3, "disagree": 0}, "on_each_pair's_order": {"agree": 2, "disagree": 0, "too_close_to_tell": 1}}, "rev-vdW-DF2 against r²SCAN": {"on_each_member's_sign": {"agree": 3, "disagree": 0}, "on_each_pair's_order": {"agree": 2, "disagree": 0, "too_close_to_tell": 1}, "mean_difference": -0.597, "mean_absolute_difference_as_percent_of_the_mean_size": 5.3, "mean_absolute_difference_in_changes_between_members_as_percent_of_their_mean_size": 4.9}, "HSE06 against r²SCAN": {"on_each_member's_sign": {"agree": 2, "disagree": 0}, "on_each_pair's_order": {"agree": 1, "disagree": 0}, "mean_difference": 0.43, "mean_absolute_difference_as_percent_of_the_mean_size": 4.0, "mean_absolute_difference_in_changes_between_members_as_percent_of_their_mean_size": 1.4}}}]}